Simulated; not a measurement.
{"series": "β-Hydride elimination from X in SiCl3X, in the gas", "what_changes": "the ligand X", "about": "These values are gathered from the members' own records, and the series may have further members that aren't given here. A pair of members is compared in the methods that have both. The methods disagree on it if two put it in opposite orders, each by more than any stated margin, and it's otherwise too close to tell if one is within that margin. Signs are counted likewise. A percentage is null where the mean size is within the margin. Agreement between methods doesn't show that they're right.", "quantities": [{"quantity": "the reaction's enthalpy at 298 K, in kJ/mol", "methods_and_checks": ["Single points, in Gaussian bases, on PBE0-D3(BJ) structures, with shared vibrational and spin–orbit terms. CCSD(T) is in a triple-zeta basis, with MP2's correction to quadruple zeta. A member may never have been made. The check that follows covers only the members that are marked as within it. On 16 measured enthalpies of reductive elimination (of H2, CH4, SiH4 or a halogen, mostly from groups 13 and 14), ωB97M-V is off by a mean of 11 kJ/mol (3.7%), and passes the marks that were set beforehand."], "members": [{"member": "SiEtCl3 (X = Et)", "ωB97M-V": 150.1, "PBE0-D3(BJ)": 163.2, "r²SCAN-D4": 154.4, "ωB97M(2)": 150.2, "CCSD(T)": 142.8}, {"member": "Si(nPr)Cl3 (X = nPr, propyl)", "ωB97M-V": 138.8, "PBE0-D3(BJ)": 149.4, "r²SCAN-D4": 140.1, "ωB97M(2)": 139.5, "CCSD(T)": 133.4}, {"member": "Si(iPr)Cl3 (X = iPr, isopropyl)", "ωB97M-V": 137.9, "PBE0-D3(BJ)": 147.9, "r²SCAN-D4": 138.2, "ωB97M(2)": 138.5, "CCSD(T)": 132.2}, {"member": "Si(nBu)Cl3 (X = nBu, butyl)", "ωB97M-V": 141.4, "PBE0-D3(BJ)": 151.9, "r²SCAN-D4": 142.5, "ωB97M(2)": 142.3, "CCSD(T)": 136.2}, {"member": "Si(iBu)Cl3 (X = iBu, isobutyl)", "ωB97M-V": 128.0, "PBE0-D3(BJ)": 135.8, "r²SCAN-D4": 126.0, "ωB97M(2)": 128.3, "CCSD(T)": 123.2}, {"member": "Si(tBu)Cl3 (X = tBu, tert-butyl)", "ωB97M-V": 129.8, "PBE0-D3(BJ)": 136.4, "r²SCAN-D4": 126.3, "ωB97M(2)": 130.8, "CCSD(T)": 125.1}, {"member": "Si(vinyl)Cl3 (X = vinyl, vinyl)", "ωB97M-V": 192.1, "PBE0-D3(BJ)": 211.9, "r²SCAN-D4": 202.7, "ωB97M(2)": 187.6, "CCSD(T)": 184.4}, {"member": "SiCl3(NHMe) (X = NHMe, methylamido)", "ωB97M-V": 183.9, "PBE0-D3(BJ)": 193.4, "r²SCAN-D4": 187.9, "ωB97M(2)": 182.9, "CCSD(T)": 177.1}, {"member": "SiCl3(NHEt) (X = NHEt, ethylamido)", "ωB97M-V": 165.6, "PBE0-D3(BJ)": 172.8, "r²SCAN-D4": 165.9, "ωB97M(2)": 165.3, "CCSD(T)": 161.7}, {"member": "SiCl3(NHiPr) (X = NHiPr, isopropylamido)", "ωB97M-V": 157.6, "PBE0-D3(BJ)": 162.4, "r²SCAN-D4": 155.5, "ωB97M(2)": 157.8, "CCSD(T)": 155.1}, {"member": "SiCl3(NMe2) (X = NMe2, dimethylamido)", "ωB97M-V": 169.4, "PBE0-D3(BJ)": 176.6, "r²SCAN-D4": 168.9, "ωB97M(2)": 169.1, "CCSD(T)": 164.2}, {"member": "SiCl3(NEtMe) (X = NEtMe, ethylmethylamido)", "ωB97M-V": 150.1, "PBE0-D3(BJ)": 154.8, "r²SCAN-D4": 145.9, "ωB97M(2)": 149.9, "CCSD(T)": 147.0}, {"member": "SiCl3(NEt2) (X = NEt2, diethylamido)", "ωB97M-V": 151.6, "PBE0-D3(BJ)": 155.7, "r²SCAN-D4": 146.8, "ωB97M(2)": 150.7, "CCSD(T)": 147.9}, {"member": "SiCl3(NiPr2) (X = NiPr2, diisopropylamido)", "ωB97M-V": 142.0, "PBE0-D3(BJ)": 143.8, "r²SCAN-D4": 133.0, "ωB97M(2)": 140.1, "CCSD(T)": 137.8}, {"member": "SiCl3(OMe) (X = OMe, methoxo)", "ωB97M-V": 199.6, "PBE0-D3(BJ)": 203.0, "r²SCAN-D4": 204.6, "ωB97M(2)": 197.4, "CCSD(T)": 197.0}, {"member": "SiCl3(OiPr) (X = OiPr, isopropoxo)", "ωB97M-V": 164.9, "PBE0-D3(BJ)": 163.6, "r²SCAN-D4": 163.3, "ωB97M(2)": 165.2, "CCSD(T)": 167.8}, {"member": "SiCl3(O2CH) (X = O2CH, formato)", "ωB97M-V": 62.8, "PBE0-D3(BJ)": 57.4, "r²SCAN-D4": 55.0, "ωB97M(2)": 56.3, "CCSD(T)": 60.6}], "agreement": {"margin": 4.0, "all methods": {"on_each_member's_sign": {"agree": 17, "disagree": 0}, "on_each_pair's_order": {"agree": 117, "disagree": 6, "too_close_to_tell": 13}}, "PBE0-D3(BJ) against ωB97M-V": {"on_each_member's_sign": {"agree": 17, "disagree": 0}, "on_each_pair's_order": {"agree": 118, "disagree": 2, "too_close_to_tell": 16}, "mean_difference": 6.73, "mean_absolute_difference_as_percent_of_the_mean_size": 5.0, "mean_absolute_difference_in_changes_between_members_as_percent_of_their_mean_size": 19.5}, "r²SCAN-D4 against ωB97M-V": {"on_each_member's_sign": {"agree": 17, "disagree": 0}, "on_each_pair's_order": {"agree": 121, "disagree": 1, "too_close_to_tell": 14}, "mean_difference": -0.506, "mean_absolute_difference_as_percent_of_the_mean_size": 2.4, "mean_absolute_difference_in_changes_between_members_as_percent_of_their_mean_size": 16.9}, "ωB97M(2) against ωB97M-V": {"on_each_member's_sign": {"agree": 17, "disagree": 0}, "on_each_pair's_order": {"agree": 123, "disagree": 0, "too_close_to_tell": 13}, "mean_difference": -0.806, "mean_absolute_difference_as_percent_of_the_mean_size": 0.9, "mean_absolute_difference_in_changes_between_members_as_percent_of_their_mean_size": 6.2}, "CCSD(T) against ωB97M-V": {"on_each_member's_sign": {"agree": 17, "disagree": 0}, "on_each_pair's_order": {"agree": 124, "disagree": 0, "too_close_to_tell": 12}, "mean_difference": -4.24, "mean_absolute_difference_as_percent_of_the_mean_size": 3.0, "mean_absolute_difference_in_changes_between_members_as_percent_of_their_mean_size": 8.0}}}, {"quantity": "the saddle point's enthalpy over the separate reactants at 298 K, in kJ/mol", "methods_and_checks": ["Single points, in Gaussian bases, on PBE0-D3(BJ) structures, with shared vibrational and spin–orbit terms. CCSD(T) is in a triple-zeta basis, with MP2's correction to quadruple zeta. A member may never have been made. The check that follows covers only the members that are marked as within it. A check on 9 measured activation energies (of β-hydride elimination from alkyls of B, Al and Ga, and of the decay of SiH4, Si2H6 and GeH4) missed its marks, as only 5 gave a saddle in PBE0. With ωB97M-V added for such saddles, 9 of the same cases give one, and ωB97M-V is off by a mean of 10 kJ/mol (6.3%), and most on Si2H6, whose saddle lies under its products. Its changes between like molecules are 83% off, and too few are clear for a verdict."], "members": [{"member": "SiEtCl3 (X = Et)", "ωB97M-V": 351.5, "PBE0-D3(BJ)": 343.3, "r²SCAN-D4": 335.8, "ωB97M(2)": 359.0, "CCSD(T)": 357.0}, {"member": "Si(nPr)Cl3 (X = nPr, propyl)", "ωB97M-V": 317.5, "PBE0-D3(BJ)": 309.5, "r²SCAN-D4": 301.1, "ωB97M(2)": 325.6, "CCSD(T)": 326.3}, {"member": "Si(iPr)Cl3 (X = iPr, isopropyl)", "ωB97M-V": 342.3, "PBE0-D3(BJ)": 331.8, "r²SCAN-D4": 324.5, "ωB97M(2)": 350.2, "CCSD(T)": 348.7}, {"member": "Si(nBu)Cl3 (X = nBu, butyl)", "ωB97M-V": 313.7, "PBE0-D3(BJ)": 306.8, "r²SCAN-D4": 299.0, "ωB97M(2)": 322.4, "CCSD(T)": 323.3}, {"member": "Si(iBu)Cl3 (X = iBu, isobutyl)", "ωB97M-V": 285.4, "PBE0-D3(BJ)": 276.5, "r²SCAN-D4": 267.0, "ωB97M(2)": 293.3, "CCSD(T)": 296.3}, {"member": "Si(tBu)Cl3 (X = tBu, tert-butyl)", "ωB97M-V": 339.1, "PBE0-D3(BJ)": 325.9, "r²SCAN-D4": 319.0, "ωB97M(2)": 346.9, "CCSD(T)": 345.3}, {"member": "Si(vinyl)Cl3 (X = vinyl, vinyl)", "ωB97M-V": 376.1, "PBE0-D3(BJ)": 371.6, "r²SCAN-D4": 365.1, "ωB97M(2)": 383.1, "CCSD(T)": 384.3}, {"member": "SiCl3(NHMe) (X = NHMe, methylamido)", "ωB97M-V": 334.4, "PBE0-D3(BJ)": 325.6, "r²SCAN-D4": 318.3, "ωB97M(2)": 339.6, "CCSD(T)": 339.0}, {"member": "SiCl3(NHEt) (X = NHEt, ethylamido)", "ωB97M-V": 297.2, "PBE0-D3(BJ)": 286.7, "r²SCAN-D4": 278.6, "ωB97M(2)": 303.2, "CCSD(T)": 305.2}, {"member": "SiCl3(NHiPr) (X = NHiPr, isopropylamido)", "ωB97M-V": 278.8, "PBE0-D3(BJ)": 269.2, "r²SCAN-D4": 260.9, "ωB97M(2)": 285.7, "CCSD(T)": 289.5}, {"member": "SiCl3(NMe2) (X = NMe2, dimethylamido)", "ωB97M-V": 318.7, "PBE0-D3(BJ)": 308.9, "r²SCAN-D4": 300.8, "ωB97M(2)": 323.7, "CCSD(T)": 322.8}, {"member": "SiCl3(NEtMe) (X = NEtMe, ethylmethylamido)", "ωB97M-V": 284.4, "PBE0-D3(BJ)": 273.5, "r²SCAN-D4": 264.1, "ωB97M(2)": 290.0, "CCSD(T)": 291.4}, {"member": "SiCl3(NEt2) (X = NEt2, diethylamido)", "ωB97M-V": 286.6, "PBE0-D3(BJ)": 274.4, "r²SCAN-D4": 266.1, "ωB97M(2)": 291.7, "CCSD(T)": 292.8}, {"member": "SiCl3(NiPr2) (X = NiPr2, diisopropylamido)", "ωB97M-V": 273.6, "PBE0-D3(BJ)": 262.2, "r²SCAN-D4": 253.3, "ωB97M(2)": 277.8, "CCSD(T)": 280.1}, {"member": "SiCl3(OMe) (X = OMe, methoxo)", "ωB97M-V": 338.6, "PBE0-D3(BJ)": 327.2, "r²SCAN-D4": 323.9, "ωB97M(2)": 343.4, "CCSD(T)": 346.3}, {"member": "SiCl3(OiPr) (X = OiPr, isopropoxo)", "ωB97M-V": 287.0, "PBE0-D3(BJ)": 275.6, "r²SCAN-D4": 271.3, "ωB97M(2)": 293.7, "CCSD(T)": 299.0}, {"member": "SiCl3(O2CH) (X = O2CH, formato)", "ωB97M-V": 239.2, "PBE0-D3(BJ)": 221.0, "r²SCAN-D4": 214.3, "ωB97M(2)": 240.2, "CCSD(T)": 245.6}], "agreement": {"margin": 4.0, "all methods": {"on_each_member's_sign": {"agree": 17, "disagree": 0}, "on_each_pair's_order": {"agree": 120, "disagree": 0, "too_close_to_tell": 16}}, "PBE0-D3(BJ) against ωB97M-V": {"on_each_member's_sign": {"agree": 17, "disagree": 0}, "on_each_pair's_order": {"agree": 122, "disagree": 0, "too_close_to_tell": 14}, "mean_difference": -10.3, "mean_absolute_difference_as_percent_of_the_mean_size": 3.3, "mean_absolute_difference_in_changes_between_members_as_percent_of_their_mean_size": 7.9}, "r²SCAN-D4 against ωB97M-V": {"on_each_member's_sign": {"agree": 17, "disagree": 0}, "on_each_pair's_order": {"agree": 122, "disagree": 0, "too_close_to_tell": 14}, "mean_difference": -17.7, "mean_absolute_difference_as_percent_of_the_mean_size": 5.7, "mean_absolute_difference_in_changes_between_members_as_percent_of_their_mean_size": 8.7}, "ωB97M(2) against ωB97M-V": {"on_each_member's_sign": {"agree": 17, "disagree": 0}, "on_each_pair's_order": {"agree": 123, "disagree": 0, "too_close_to_tell": 13}, "mean_difference": 6.2, "mean_absolute_difference_as_percent_of_the_mean_size": 2.0, "mean_absolute_difference_in_changes_between_members_as_percent_of_their_mean_size": 5.2}, "CCSD(T) against ωB97M-V": {"on_each_member's_sign": {"agree": 17, "disagree": 0}, "on_each_pair's_order": {"agree": 122, "disagree": 0, "too_close_to_tell": 14}, "mean_difference": 7.58, "mean_absolute_difference_as_percent_of_the_mean_size": 2.4, "mean_absolute_difference_in_changes_between_members_as_percent_of_their_mean_size": 6.4}}}]}